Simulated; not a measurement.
{"formula": "La6ZnBi2", "space_group": "P-62m", "property": "relaxed structure and formation energy", "method": {"name": "r²SCAN+rVV10", "program": "our DFT code", "known_error": "On compounds with a large volume per atom in our tests, it missed measured formation enthalpies by 0.06 eV per atom and volumes by 1.7% on average. Its competing phases and elements may have used any of our builds. Put on one zero, their energies agreed within 0.13 meV per atom in nine of ten, but about one magnetic run in fifty ended in another state."}, "notes": ["A learned potential took the relaxation's first steps, and DFT finished it. No distortion of lower symmetry was looked for, except any that an order of spins or orbitals brings, so the crystal may be unstable against one.", "The values with spin–orbit coupling rest on a further run, with no atom moved and the spins started along c. All the others leave it out. In our tests on six compounds, our DFT code and VASP differed by 0.01 eV per atom on average in the coupling's effect on the formation energy.", "The hull is built from a list of measured and predicted phases of these elements, in the same method. Most of those were relaxed by a learned potential and then loosely by DFT, which in a few left the potential's cell as it was.", "Without spin–orbit coupling, which lowers free atoms of Tl, Pb, Bi and Po, the cohesive energy is too high.", "The states at the Fermi level are averaged over about 0.1 eV.", "A label such as La1 counts that element's sites, in the structure's order.", "The formation energy is relative to double hcp La, hcp Zn and rhombohedral Bi.", "Our list of phases has no other structure of this formula, so none was compared.", "r²SCAN+rVV10 can give a metal moments that are too large, or that the real one lacks, and can choose the wrong order."], "structure": {"cell": {"a": 8.767, "c": 4.536}, "sites": [["La", "3f", 0.4152, 0, 0], ["La", "3g", 0.7603, 0, 0.5], ["Zn", "1a", 0, 0, 0], ["Bi", "2d", "1/3", "2/3", 0.5]], "relaxed_in": "r²SCAN+rVV10", "before_relaxation": {"source": "a calculated one from the Alexandria database", "space_group": "P-62m", "cell": {"a": 8.814, "c": 4.45}, "sites": [["La", "3f", 0.4287, 0, 0], ["La", "3g", 0.7576, 0, 0.5], ["Zn", "1a", 0, 0, 0], ["Bi", "2d", "1/3", "2/3", 0.5]]}}, "values": {"formation_energy_eV_per_atom": -0.68, "energy_above_hull_meV_per_atom": 18, "cohesive_energy_eV_per_atom": 4.25, "band_gap_eV": 0.0, "states_at_fermi_level_per_eV_per_atom": 0.57, "unenhanced_sommerfeld_coefficient_mJ_per_K2_per_mol_of_atoms": 1.34, "density_g_per_cm3": 7.24, "volume_Å3_per_atom": 33.55, "magnetic_order": "ferromagnetic", "kind_of_order_is_decided_in_this_method": true, "net_moment_μB_per_formula_unit": 5.87, "formation_energy_with_spin_orbit_eV_per_atom": -0.669, "band_gap_with_spin_orbit_eV": 0.0, "states_at_fermi_level_with_spin_orbit_per_eV_per_atom": 0.56, "dimensions_of_bonding": 3, "is_polar": false, "nearest_neighbours_Å": {"La–Zn": 3.09, "La–Bi": 3.41}, "neighbours": {"La1": "4 Bi at 3.48 Å, 1 Zn at 3.64 Å and 6 La (2 at 3.78 and 4 at 3.89 Å)", "La2": "2 Zn at 3.09 Å (94° apart), 2 Bi at 3.41 Å and 8 La (2 at 3.64, 2 at 3.78 and 4 at 3.89 Å)", "Zn": "9 La (6 at 3.09 and 3 at 3.64 Å)", "Bi": "9 La (3 at 3.41 and 6 at 3.48 Å)"}, "lowest_mixture_of_other_formulas": [{"formula": "La2Bi", "space_group": "I4/mmm", "share_of_atoms": 0.667, "formation_energy_eV_per_atom": -0.93, "structure_is_from": "the Materials Project"}, {"formula": "La2Zn", "space_group": "I4/mmm", "share_of_atoms": 0.333, "formation_energy_eV_per_atom": -0.233, "structure_is_by_analogy": true}], "energy_above_that_mixture_meV_per_atom": 18}, "run_times": {"relaxation_and_ground_state": ["The learned potential PET-MAD, first guess at the structure, which DFT may not use (9 atoms): 11 s on 4 vCPUs (AMD EPYC).", "Our DFT code, r²SCAN+rVV10 single point, 3 runs (9 atoms): from 14 s (128 k-points, light settings) to 32 s (128 k-points, spin-polarised, light settings) on 4 vCPUs (AMD EPYC), summing to 75 s.", "Our DFT code, r²SCAN+rVV10 single point, 11 runs (spin-polarised): from 18 s (18 atoms, 4×4×4 k-mesh, light settings) to 2.7 min (18 atoms, 198 k-points) on 16 vCPUs (AMD EPYC), summing to 7.8 min.", "Our DFT code, r²SCAN+rVV10 relaxation, 4 runs (spin-polarised): from 34 s (9 atoms, 225 k-points, 5 steps) to 2.5 min (18 atoms, 72 k-points, 6 steps) on 16 vCPUs (AMD EPYC), summing to 6.5 min.", "Our DFT code, r²SCAN+rVV10 single point (9 atoms, 128 k-points, spin-polarised, light settings): 3.4 min on 4 vCPUs (AMD EPYC).", "Our DFT code, r²SCAN+rVV10 single point with band energies, 2 runs (9 atoms, 396 k-points, spin-polarised): 33 s (bands at 16 k-points) and 49 s (bands at 98 k-points) on 16 vCPUs (AMD EPYC).", "Our DFT code, r²SCAN+rVV10 single point with density of states (9 atoms, 112 k-points, 896-point k-mesh for the density of states, spin-polarised): 36 s on 16 vCPUs (AMD EPYC).", "Our DFT code, r²SCAN+rVV10+SOC single point with density of states (9 atoms, 112 k-points, 896-point k-mesh for the density of states): 67 s on 16 vCPUs (AMD EPYC).", "Together these used 5.0 vCPU-hours."]}}